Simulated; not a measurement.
{"formula": "Sr3Ni2O6", "space_group": "R-3c", "property": "magnetic ground state among collinear orders", "method": {"name": "r²SCAN+U (U = 2.4 eV on Ni)", "program": "dft", "known_error": "On oxides and halides with a U in our tests, it told rightly whether a magnet has a net moment or is an antiferromagnet in 158 of 184, missed measured ordered moments by 0.3 μB on average, and gave an order to 10 of 11 that really have none. Its competing phases and elements may have used any of our builds. Put on one zero, their energies agreed within 0.13 meV per atom in nine of ten, but about one magnetic run in fifty ended in another state."}, "notes": ["The moments are spins alone, and a site's is that within a sphere whose radius is about 0.4 of its atom's shortest bond.", "A label such as Ni1 counts that element's sites, in the structure's order.", "In our tests on oxides of divalent Mn or Ni, the gap in r²SCAN with a U was mostly too narrow, by up to 1.8 eV."], "caution": "Some of these results are doubtful; see the notes after them.", "structure": {"cell": {"a": 9.486, "c": 10.777}, "sites": [["Sr", "18e", 0.3662, 0, 0.25], ["Ni", "6a", 0, 0, 0.25], ["Ni", "6b", 0, 0, 0], ["O", "36f", 0.0251, 0.1691, 0.3917]], "relaxed_in": "r²SCAN+U (U = 2.4 eV on Ni)", "starting_structure": "a guess, made by putting other elements into another crystal's structure, and relaxing or resizing it with learned potentials"}, "values": {"magnetic_order": "ferromagnetic", "kind_of_order_is_decided_in_this_method": false, "net_moment_μB_per_formula_unit": 2.0, "magnetisation_T": 0.17, "site_moments_μB": {"Ni1": 1.69, "Ni2": -0.04, "O": 0.05}, "list_of_orders": [{"order": "spins opposed in none of the Ni1–Ni1 pairs at 5.39 Å, 2/3 at 5.76 Å and 2/3 at 6.55 Å", "energy_meV_per_magnetic_atom": -0.4}, {"order": "spins opposed in half of the Ni1–Ni1 pairs at 5.39 Å, half at 5.76 Å and 1/3 at 6.55 Å", "energy_meV_per_magnetic_atom": -0.1}, {"order": "parallel spins", "energy_meV_per_magnetic_atom": 0}, {"order": "spins opposed in half of the Ni1–Ni1 pairs at 5.39 Å, half at 5.76 Å and all at 6.55 Å", "energy_meV_per_magnetic_atom": 0.0}, {"order": "spins opposed in all of the Ni1–Ni1 pairs at 5.39 Å, 1/3 at 5.76 Å and 2/3 at 6.55 Å", "energy_meV_per_magnetic_atom": 0.0}]}, "ground_state": {"method": "r²SCAN+U", "program": "dft", "energy_above_hull_meV_per_atom": 0}, "notes_on_the_results": {"notes": ["By their coarse meshes of k-points, the list's energies can be several meV off.", "The lowest orders that were compared lie within 1 meV per magnetic atom of each other, so in this method the crystal would order only below about 10 K, if at all, unless other pairs of spins couple more strongly.", "The magnetic order is undecided, since the lowest states are too close to rank with confidence. One of them has opposed spins and no net moment, and the values are for another.", "No state is clearly lower than this one, of those found from seven collinear starts. The list's distances and energies, per magnetic atom, are from rougher runs with fewer k-points, on the structure relaxed from parallel spins. With the full k-points, and relaxed only where that promised a gain, the best other state lies 0.4 meV per magnetic atom lower. That is so slight that parallel spins are shown by convention. The gap depends on the order: in r²SCAN+U and on the same k-points, another state, with opposed spins and no net moment, has a gap that is 0.06 eV wider. The list leaves out further states, from +0.3 up. The atoms that count as magnetic here are half of the Ni.", "The electrons with a U may settle in several states, and this is the lowest that a search found in this cell."]}}